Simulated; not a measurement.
{"formula": "Mg2ZnN2", "space_group": "I4/mmm", "property": "Seebeck coefficient against doping and temperature", "of": {"carriers": "holes"}, "method": {"name": "Boltzmann equation at a constant relaxation time, on r²SCAN's bands with spin–orbit coupling", "program": "The DFT code and BoltzTraP2 26.3.1", "known_error": "In our tests on 18 doped crystals with gaps under 1 eV in r²SCAN, it missed 76 measured coefficients by 24 μV/K in the median, and nine in ten by under 100."}, "notes": ["BoltzTraP2 interpolated the bands from 475 k-points that symmetry leaves distinct, and misses further points near the edges by about 1 meV.", "Each mass is that of one parabolic band with as many holes and the same conductivity or Seebeck coefficient. Those are of the holes alone, and count the undoped crystal's own among them.", "The values without an axis are for grains of all orientations side by side.", "While one sign of carrier conducts, the coefficient depends on how the relaxation time changes with energy, and not on its length. The second set of values has scattering in proportion to the density of states, which in doped crystals missed measurements by more, nearly always falling short, and sometimes had the wrong sign.", "Doping only moves the Fermi level in the static crystal's bands, which is crude at 10²¹ per cm³. Phonon drag and polarons are left out, and whether the crystal can be so doped or so heated isn't calculated."], "caution": "Some of these results are doubtful; see the notes after them.", "values": {"net_doping_per_cm3": [1e+18, 1e+19, 1e+20, 1e+21], "seebeck_coefficient_microvolt_per_K": {"300 K": [686, 488, 291, 113], "600 K": [632, 565, 369, 178], "900 K": [-81, 341, 407, 216]}, "seebeck_coefficient_with_scattering_by_density_of_states_microvolt_per_K": {"300 K": [647, 449, 255, 86], "600 K": [154, 524, 337, 153], "900 K": [-380, -124, 365, 198]}, "seebeck_coefficient_by_axis_microvolt_per_K": {"a": {"300 K": [688, 490, 293, 115], "600 K": [655, 569, 373, 182], "900 K": [-34, 375, 411, 220]}, "c": {"300 K": [680, 482, 285, 105], "600 K": [553, 552, 357, 165], "900 K": [-202, 225, 389, 200]}}, "conductivity_over_relaxation_time_1e18_per_ohm_m_s": {"300 K": [0.029, 0.29, 2.9, 28], "600 K": [0.031, 0.28, 2.8, 27], "900 K": [0.32, 0.39, 2.7, 26]}, "conductivity_over_relaxation_time_by_axis_1e18_per_ohm_m_s": {"a": {"300 K": [0.033, 0.33, 3.3, 33], "600 K": [0.036, 0.33, 3.3, 32], "900 K": [0.35, 0.45, 3.2, 32]}, "c": {"300 K": [0.02, 0.2, 2.0, 18], "600 K": [0.021, 0.18, 1.8, 17], "900 K": [0.27, 0.26, 1.6, 15]}}, "undoped_seebeck_coefficient_microvolt_per_K": {"600 K": -217, "900 K": -138}, "undoped_seebeck_coefficient_with_scattering_by_density_of_states_microvolt_per_K": {"600 K": -583, "900 K": -391}, "undoped_seebeck_coefficient_by_axis_microvolt_per_K": {"a": {"600 K": -153, "900 K": -95}, "c": {"600 K": -364, "900 K": -246}}, "undoped_conductivity_over_relaxation_time_1e18_per_ohm_m_s": {"600 K": 0.018, "900 K": 0.33}, "undoped_conductivity_over_relaxation_time_by_axis_1e18_per_ohm_m_s": {"a": {"600 K": 0.019, "900 K": 0.36}, "c": {"600 K": 0.016, "900 K": 0.29}}, "undoped_carriers_of_each_sign_per_cm3": {"600 K": 2.1e+17, "900 K": 4.1e+18}, "fermi_level_below_the_valence_band_top_eV": {"300 K": [-0.14, -0.08, -0.02, 0.07], "600 K": [-0.33, -0.22, -0.09, 0.05], "900 K": [-0.43, -0.36, -0.19, 0.01]}, "conductivity_mass_in_electron_masses": {"300 K": [0.98, 0.98, 0.98, 1.0], "600 K": [1.0, 1.0, 1.0, 1.0], "900 K": [1.1, 1.1, 1.1, 1.1]}, "seebeck_mass_in_electron_masses": {"300 K": [4.4, 4.4, 4.4, 4.2], "600 K": [4.1, 4.1, 4.1, 4.0], "900 K": [3.8, 3.8, 3.8, 3.7]}, "highest_power_factor_over_relaxation_time_1e10_W_per_m_K2_s": {"300 K": 37, "600 K": 86, "900 K": 120}, "doping_at_that_power_factor_per_cm3": {"300 K": 6e+20, "600 K": 1e+21, "900 K": 1e+21}, "seebeck_coefficient_at_that_power_factor_microvolt_per_K": {"300 K": 150, "600 K": 178, "900 K": 216}, "gap_of_these_bands_eV": 0.73}, "structure": {"cell": {"a": 3.128, "c": 12.132}, "sites": [["Mg", "4e", 0, 0, 0.3277], ["Zn", "2a", 0, 0, 0], ["N", "4e", 0, 0, 0.1504]], "relaxed_in": "r²SCAN", "starting_structure": "a calculated one, made by putting other elements into a structure from the Materials Project or the Crystallography Open Database and relaxing it with the learned potential PET-OMat"}, "ground_state": {"method": "r²SCAN", "program": "dft", "energy_above_hull_meV_per_atom": 62, "magnetic_order": "none"}, "notes_on_the_results": {"notes": ["The undoped crystal's own electrons and holes change the coefficient by 10 μV/K or more up to 10¹⁸ per cm³ at 600 K and up to 10¹⁹ at 900 K, and the second set's often at heavier doping and lower temperature too. Those values, of which some even have their sign reversed, hang on the gap, and on giving electrons and holes the same relaxation time. r²SCAN usually makes a gap too narrow. HSE06 gives these bands a gap of 1.33 eV.", "The bands have a gap of 0.73 eV, against a gap of 0.74 eV without spin–orbit coupling.", "Within 0.3 eV of their top, the valence bands have maxima at the zone-boundary point k = (0, 0, 1) (one valley) and at the zone-boundary point k = (0, 0, 1) (one valley, 0.02 eV lower). Here k is in the reciprocal axes of the conventional cell. Valleys with a barrier of under 15 meV between them count as one.", "The undoped values hang on the gap, and the coefficient above all on the assumption that electrons and holes have the same relaxation time. At 300 K the gap is too wide for the sums to give them.", "The highest power factor is sought among the dopings of 10¹⁷ to 10²¹ per cm³ that give the coefficient the carriers' own sign, and leave the Fermi level within 0.5 eV of the gap. At 600 and 900 K it is still rising at one of those limits.", "The remaining notes are on the crystal's structure and ground state.", "The crystal lies 62 meV per atom above another structure of this formula, one from our own calculations in space group I4/mmm too but with its atoms arranged differently.", "At its size, the gap in r²SCAN is typically 20 to 40% too narrow, by our tests, and can be under half the real one."]}, "run_times": {"this_property": ["r²SCAN+SOC single point with band energies (5 atoms, 400 k-points, bands at 72 k-points): 15 s on 4 vCPUs (AMD EPYC).", "r²SCAN+SOC single point with band energies, 2 runs (5 atoms, 400 k-points): 7 s (bands at 193 k-points) and 10 s (bands at 250 k-points) on 16 vCPUs (AMD EPYC).", "BoltzTraP2, band interpolation and Boltzmann transport (5 atoms, 5 bands, 475 irreducible k-points): 7 s on 4 vCPUs (Intel Xeon).", "BoltzTraP2, band interpolation and search for valleys (5 atoms, 5 bands, 475 irreducible k-points): 6 s on 4 vCPUs (Intel Xeon).", "Together these used 6.4 vCPU-minutes."]}}